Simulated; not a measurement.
{"formula": "Mn2ZnAs2", "space_group": "C2", "property": "relaxed structure and ground state", "method": {"name": "r²SCANh", "program": "dft", "in_general": "The crystal is relaxed with density functional theory in a plane-wave PAW code, using r²SCANh, a hybrid of r²SCAN with a tenth of exact exchange, with spin. DFT starts from a learned potential's guess (PET-MAD or PET-OMat) where that lies near the starting structure, and from the starting structure too where the guess goes far. A few collinear magnetic orders are tried wherever a moment survives, and the relaxation keeps the starting symmetry unless such an order lowers it. All this is at 0 K, for perfectly ordered crystals, without zero-point energy, spin–orbit coupling, a Hubbard U or long-range dispersion forces. Here r²SCAN relaxes each crystal first and searches its magnetic orders. r²SCANh then relaxes it again on a coarser k-mesh, and its energy is corrected to the usual mesh by the change that r²SCAN shows between the two. That leaves an error of about 2 meV per atom in an insulator, and up to 20 in a metal. Where both functionals give a crystal no moments and a gap of over 0.15 eV, and r²SCAN shows that the coarser mesh displaces its structure, that is corrected in the same way.", "caveats": ["This follows a structure of 1991, with all the Zn in octahedra. The real crystal may have Zn and Mn mixed."]}, "values": {"volume_Å3_per_atom": 19.96, "density_g_per_cm3": 5.41, "formation_energy_eV_per_atom": -0.375, "band_gap_eV": 1.21, "least_direct_gap_eV": 1.38, "magnetic_order": "antiferromagnetic", "net_spin_moment_μB_per_formula_unit": 0.0, "largest_atomic_spin_moment_μB": 4.16}, "structure": {"cell": {"a": 6.674, "b": 4.533, "c": 6.684, "beta": 99.19}, "sites": [["Mn", "4c", 0.1697, 0, 0.3681], ["Zn", "2a", 0, 0.2696, 0], ["As", "4c", 0.2167, 0.0142, 0.7618]], "relaxed_in": "r²SCANh", "starting_structure": "a calculated one from the Materials Project", "before_relaxation": {"space_group": "P-3m1", "cell": {"a": 3.958, "c": 6.418}, "sites": [["Mn", "2d", "1/3", "2/3", 0.3775], ["Zn", "1a", 0, 0, 0], ["As", "2d", "1/3", "2/3", 0.7563]]}}, "notes_on_the_results": {"notes": ["Relaxed Mn₂ZnAs₂: space group C2, 5 atoms in the primitive cell, 19.96 Å³ per atom, 5.41 g/cm³", "The crystal began in space group P-3m1 with 5 atoms in the primitive cell, and lost some of that symmetry.", "Neighbours: Mn has 4 As at 2.53 to 2.64 Å, 1 Zn at 2.82 Å and 3 Mn (2 at 2.97 and 1 at 3.09 Å) [MnAs₄ tetrahedron, angles 101 to 123°]. Zn has 4 As (2 at 2.53 and 2 at 2.59 Å) and 2 Mn at 2.82 Å [ZnAs₄ tetrahedron, angles 99 to 128°]. As has 2 Zn at 2.53 and 2.59 Å and 4 Mn at 2.53 to 2.64 Å.", "Formation energy: −0.375 eV per atom, from antiferromagnetic δ-Mn (space group Im-3m, not its usual form), hcp Zn (space group P6_3/mmc) and grey As (space group R-3m).", "Magnetism: antiferromagnetic, with no net moment. Spins are opposed in all of the Mn–Mn pairs at 2.97 Å and in none at 3.09 Å. The moments within atomic spheres, whose radii are about 0.4 of each atom's shortest bond and so grow with it, are Mn ±4.16 μB. r²SCAN searched the magnetic orders from 19 collinear starts, and its best with opposed spins was then relaxed in r²SCANh, as were parallel spins. In r²SCANh it lies 299 meV per Mn below them, give or take 50 on these k-meshes. So that difference isn't given as the energy between orders. In r²SCAN itself, the best order with opposed spins lies 350 meV per Mn below parallel spins. The parallel state has little or no gap there.", "r²SCAN had relaxed the crystal to 19.50 Å³ per atom.", "Band gap (r²SCANh): 1.21 eV, indirect. The least direct gap is 1.38 eV. That is in the zone of the magnetic cell, which is twice as large as the crystal's primitive cell and folds its bands. On this structure r²SCAN's gap is 0.66 eV, and its least direct gap is 0.79 eV."]}, "run_times": {"this_calculation": ["The learned potential PET-OMat, first guess at the structure, which DFT may not use (5 atoms): 8 s on 4 vCPUs (AMD EPYC).", "r²SCAN single point, 12 runs (spin-polarised): from 11 s (5 atoms, 144 k-points) to 28 s (5 atoms, 384 k-points, light settings) on 4 vCPUs, summing to 3.3 min.", "r²SCAN single point, 25 runs (spin-polarised): from 9 s (10 atoms, 288 k-points, light settings) to 66 s (20 atoms, 256 k-points) on 16 vCPUs, summing to 8.5 min.", "r²SCAN relaxation, 13 runs (spin-polarised): from 4 s (5 atoms, 450 k-points, 2 steps) to 83 s (20 atoms, 105 k-points, 7 steps) on 16 vCPUs, summing to 5.9 min.", "r²SCANh single point, 2 runs (10 atoms, spin-polarised): 20 s (36 k-points) and 32 s (32 k-points) on 16 vCPUs (AMD EPYC).", "r²SCANh single point, 3 runs (spin-polarised): from 5.0 min (10 atoms, 32 k-points) to 13 min (20 atoms, 16 k-points) on 16 vCPUs, summing to 25 min.", "r²SCANh relaxation (10 atoms, 32 k-points, spin-polarised, 5 steps): 55 s on 16 vCPUs (AMD EPYC).", "r²SCANh relaxation (20 atoms, 16 k-points, spin-polarised, 7 steps): 34 min on 16 vCPUs (AMD EPYC).", "r²SCAN single point with band energies, 4 runs (10 atoms, 225 k-points, spin-polarised): from 9 s (bands at 30 k-points) to 28 s (bands at 165 k-points) on 16 vCPUs (AMD EPYC), summing to 61 s.", "r²SCANh single point with band energies (10 atoms, 36 k-points, bands at 7 k-points, spin-polarised): 43 s on 16 vCPUs (AMD EPYC).", "Together these used 21 vCPU-hours."]}}